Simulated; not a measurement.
{"formula": "CrV5(PO4)6", "space_group": "P1", "property": "orbital make-up of the electronic states", "method": {"name": "r²SCAN+U (U = 1 eV on Cr and 1 eV on V), with Löwdin's projections of the states", "program": "our DFT code", "known_error": "In our tests on eleven compounds of Cr to Ni, VASP's U, which acts on other orbitals than our DFT code's, gave the d states 1 to 9 points more of the valence edge, in one made the lowest empty state another band's, and moved the d states' centre up by up to 0.4 eV and the anion's p down by up to 0.6 in the five where those were compared, while another choice of orbitals often changes a share by 10 to 60% of itself."}, "notes": ["Our DFT code projects the states on free atoms' orbitals, made orthogonal by Löwdin's method, and our own script averages over energy, so counts and shares are approximate.", "A shell's centre is the mean energy of the middle 80% of its filled states, over all its element's atoms, and its marks are the means around their 10% and 90% points. Its count includes its share of the bonds, so a formally empty shell has one too.", "What a shell has below the lowest energy that is counted, as in the 2s bands of N, O and F, is left out, so its count can be short.", "Energies are from the valence-band top, and states are counted down to −12 eV. A shell may have gaps between its marks, so its centre is a mean and needn't be a level. Weight in a distant band can pull a mark far out, and the centre too.", "The U lowers the filled states of the shell that it acts on and raises the empty ones, so these figures depend on its size.", "The shares of the highest filled and the lowest empty state are means over any states that are degenerate with them. Those within 0.3 eV can differ, since a flatter band nearby can outweigh that state.", "The rest of the states lies in shells that aren't named, such as most elements' outer s, or in no orbital, as between the atoms. Most metals' empty p shells aren't projected on, so their neighbours' counts and shares take in part of that weight.", "The remaining notes are on the crystal's structure and ground state.", "In our tests on oxides, the gap in r²SCAN with a U missed measured ones by 0.5 eV on average, and was about as often too wide as too narrow.", "r²SCAN+U can choose the wrong magnetic order, or give one to a crystal that really has none.", "With a U, an order of the d orbitals can distort a crystal far more than it really does."], "caution": "The crystal's structure or ground state is in some doubt; see the notes after the results.", "structure": {"cell": {"a": 8.265, "b": 8.365, "c": 8.374, "alpha": 61.35, "beta": 61.89, "gamma": 61.99}, "sites": [["Cr", "1a", 0, 0, 0], ["V", "1a", 0.216, 0.2179, 0.2186], ["V", "1a", 0.3589, 0.3593, 0.3588], ["V", "1a", 0.5031, 0.4996, 0.4993], ["V", "1a", 0.7154, 0.7188, 0.7183], ["V", "1a", 0.8577, 0.8574, 0.8603], ["P", "1a", 0.1097, 0.4016, 0.815], ["P", "1a", 0.3122, 0.9021, 0.6105], ["P", "1a", 0.4018, 0.8171, 0.1106], ["P", "1a", 0.6104, 0.3126, 0.9035], ["P", "1a", 0.814, 0.1076, 0.3983], ["P", "1a", 0.9057, 0.6114, 0.3155], ["O", "1a", 0.0374, 0.2471, 0.8551], ["O", "1a", 0.1055, 0.92, 0.7659], ["O", "1a", 0.1118, 0.4565, 0.3], ["O", "1a", 0.183, 0.3628, 0.9685], ["O", "1a", 0.2482, 0.855, 0.0373], ["O", "1a", 0.2639, 0.4205, 0.6105], ["O", "1a", 0.2971, 0.1063, 0.4551], ["O", "1a", 0.3513, 0.7481, 0.5419], ["O", "1a", 0.3623, 0.9677, 0.1839], ["O", "1a", 0.4215, 0.6109, 0.2638], ["O", "1a", 0.455, 0.2968, 0.1068], ["O", "1a", 0.4652, 0.8628, 0.6863], ["O", "1a", 0.5399, 0.3504, 0.7483], ["O", "1a", 0.6075, 0.2612, 0.4159], ["O", "1a", 0.609, 0.8023, 0.9555], ["O", "1a", 0.6825, 0.468, 0.8625], ["O", "1a", 0.7528, 0.5346, 0.3549], ["O", "1a", 0.7644, 0.1078, 0.9223], ["O", "1a", 0.7995, 0.953, 0.6027], ["O", "1a", 0.8541, 0.038, 0.2443], ["O", "1a", 0.8642, 0.6823, 0.4684], ["O", "1a", 0.9218, 0.7649, 0.1106], ["O", "1a", 0.9544, 0.6059, 0.7992], ["O", "1a", 0.9657, 0.1856, 0.3588]], "relaxed_in": "r²SCAN+U (U = 1 eV on Cr and 1 eV on V)", "starting_structure": "a calculated one from the Alexandria database"}, "values": {"filled_shells": {"Cr 3d": {"electrons_per_atom": 4.0, "centre_eV": -3.29, "lower_mark_eV": -7.3, "upper_mark_eV": -1.1}, "V 3d": {"electrons_per_atom": 3.0, "centre_eV": -2.79, "lower_mark_eV": -7.4, "upper_mark_eV": -0.1}, "P 3p": {"electrons_per_atom": 1.0, "centre_eV": -6.94, "lower_mark_eV": -8.2, "upper_mark_eV": -3.9}, "O 2p": {"electrons_per_atom": 5.0, "centre_eV": -4.75, "lower_mark_eV": -8.3, "upper_mark_eV": -2.2}}, "shares_within_0.3_eV_of_the_valence_band_top_percent": {"V 3d": 74, "O 2p": 22, "P 3p": 1, "the rest": 3}, "shares_within_0.3_eV_of_the_conduction_band_bottom_percent": {"V 3d": 86, "O 2p": 12, "the rest": 1}, "shares_of_the_highest_filled_state_percent": {"V 3d": 71, "O 2p": 26, "P 3p": 1, "the rest": 2}, "shares_of_the_lowest_empty_state_percent": {"V 3d": 87, "O 2p": 11, "P 3p": 1, "the rest": 1}, "other_spins_edge_below_the_valence_band_top_eV": 0.06, "other_spins_edge_above_the_conduction_band_bottom_eV": 0.08, "top_and_bottom_have_opposite_spins": false}, "ground_state": {"method": "r²SCAN+U", "program": "our DFT code", "energy_above_hull_meV_per_atom": 51, "magnetic_order": "ferrimagnetic", "kind_of_order_is_decided_in_this_method": false}, "notes_on_the_results": {"notes": ["The remaining notes are on the crystal's structure and ground state.", "The crystal's relaxation began in space group R3 with 36 atoms in the primitive cell, and didn't keep that symmetry.", "The magnetic order is undecided, since the lowest states are too close to rank with confidence.", "Against the structure on which the magnetic orders were first compared, the lowest one's relaxation strains the crystal by up to 1.1% and shifts atoms by up to 0.04 Å.", "The electrons with a U may settle in several states, and this is the lowest that a search found in this cell."]}, "run_times": {"this_property": ["Our DFT code, r²SCAN+U single point with density of states (36 atoms, 5×5×5 k-mesh, 8×8×8 k-mesh for the density of states, spin-polarised): 9.3 min on 16 vCPUs (AMD EPYC)."]}}